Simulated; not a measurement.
{"formula": "Ca2PdP", "space_group": "P2_1/m", "property": "electric field gradients and quadrupole couplings", "method": {"name": "r²SCAN", "program": "dft", "known_error": "In our tests on 74 crystals, 83 quadrupole couplings of various elements lay typically 10% from the measured ones, and within 25% four times in five, though small ones can be far off."}, "notes": ["The gradients are for atoms at rest. Vzz is the tensor's principal value of largest size. A coupling is the size of eQVzz/h, for the isotope's tabulated quadrupole moment Q (Stone, IAEA, INDC(NDS)-0833, 2021). A site's number counts its element's sites in the structure's order."], "caution": "Some of these results are doubtful; see the notes after them.", "structure": {"cell": {"a": 5.613, "b": 4.326, "c": 7.962, "beta": 108.41}, "sites": [["Ca", "2e", 0.2083, 0.25, 0.4215], ["Ca", "2e", 0.7111, 0.25, 0.9345], ["Pd", "2e", 0.1707, 0.25, 0.7765], ["P", "2e", 0.6561, 0.25, 0.2917]], "relaxed_in": "r²SCAN", "starting_structure": "a calculated one from the Alexandria database"}, "values": {"sites": {"Ca1": {"Vzz_1e21_V_per_m2": -0.85, "asymmetry": 0.31, "Vzz_axis": "towards a neighbouring P", "isotope": "43Ca", "quadrupole_coupling_size_MHz": 0.837, "highest_NQR_line_MHz": 0.178}, "Ca2": {"Vzz_1e21_V_per_m2": -0.9, "asymmetry": 0.87, "Vzz_axis": "towards a neighbouring Pd", "isotope": "43Ca", "quadrupole_coupling_size_MHz": 0.884, "highest_NQR_line_MHz": 0.174}, "Pd": {"Vzz_1e21_V_per_m2": null}, "P": {"Vzz_1e21_V_per_m2": -2.19, "asymmetry": 0.04}}}, "ground_state": {"method": "r²SCAN", "program": "dft", "energy_above_hull_meV_per_atom": 120, "magnetic_order": "none"}, "notes_on_the_results": {"notes": ["In 10²¹ V/m², Vzz comes out as +17.1 (asymmetry 0.90) at Pd. That isn't given as a value, since it's what is left of large parts that cancel, on which our codes have disagreed.", "At P, a coarser mesh of k-points may change the gradient by up to a quarter, or by 0.04 × 10²¹ V/m² where it is small.", "Where the asymmetry is near 1, Vzz's sign and axis say little."]}, "run_times": {"this_property": ["r²SCAN single point with electric field gradients, 2 runs (8 atoms): 24 s (1,056 k-points) and 38 s (2,160 k-points) on 16 vCPUs (Intel Xeon)."]}}